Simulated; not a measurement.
{"formula": "La3Co2In7", "space_group": "Cmmm", "property": "orbital make-up of the electronic states", "method": {"name": "r²SCAN, with Löwdin's projections of the states", "program": "our DFT code", "known_error": "In our tests on 61 crystals, our DFT code and VASP agreed within 0.05 eV on a centre and 1 point on a share nine times in ten, but another choice of orbitals often changes a share by 10 to 60% of itself, and typically moves a centre by 0.1 eV, or by 0.3 for an early metal's d and 0.7 for a metal's p."}, "notes": ["Our DFT code projects the states on free atoms' orbitals, made orthogonal by Löwdin's method, and our own script averages over energy, so counts and shares are approximate.", "A shell's centre is the mean energy of the middle 80% of its filled states, over all its element's atoms, and its marks are the means around their 10% and 90% points. Its count includes its share of the bonds, so a formally empty shell has one too.", "Energies are from the Fermi level, and states are counted down to −12 eV, or −17 for La 5d, In 5s and In 5p. A shell may have gaps between its marks, so its centre is a mean and needn't be a level. Weight in a distant band can pull a mark far out, and the centre too.", "Densities of states are of both spins, and are converged to about 5%, except beside narrow peaks and in dips. Those at the Fermi level are averaged over about 0.1 eV, so beside a steep edge they take in its tail.", "The rest of the states lies in shells that aren't named, such as most elements' outer s, or in no orbital, as between the atoms. Most metals' empty p shells aren't projected on, so their neighbours' counts and shares take in part of that weight.", "The d shell of La is wide enough to take in part of the neighbours' states, so its weight in the filled states and at the Fermi level can be too high.", "The f shell of La is empty in the free atom, so its count is mixed in from other states, and its weight in the filled states and at the Fermi level depends much on the projection.", "These states are calculated without spin–orbit coupling, which would split In 5p.", "The remaining notes are on the crystal's structure and ground state.", "r²SCAN puts the magnetic metals Cr, Fe and Co too low in energy beside many of their compounds, so one that has been made can seem unstable, most of all where that element is among its competing phases.", "r²SCAN can give a metal moments that are too large, or that the real one lacks, and can choose the wrong order."], "caution": "The crystal's structure or ground state is in some doubt; see the notes after the results.", "values": {"filled_shells": {"La 5d": {"electrons_per_atom": 2.2, "centre_eV": -1.88, "lower_mark_eV": -5.7, "upper_mark_eV": -0.3}, "La 4f": {"electrons_per_atom": 0.1, "centre_eV": -1.22, "lower_mark_eV": -3.9, "upper_mark_eV": -0.2}, "Co 3d": {"electrons_per_atom": 7.8, "centre_eV": -1.86, "lower_mark_eV": -3.1, "upper_mark_eV": -0.5}, "In 5s": {"electrons_per_atom": 1.1, "centre_eV": -5.4, "lower_mark_eV": -7.6, "upper_mark_eV": -2.4}, "In 5p": {"electrons_per_atom": 2.1, "centre_eV": -2.24, "lower_mark_eV": -6.2, "upper_mark_eV": -0.5}}, "states_at_the_fermi_level_per_eV_per_atom": 0.44, "mean_states_per_eV_per_atom_in_ranges_from_the_fermi_level": {"−1.5 to 0 eV": 0.96, "−0.3 to 0 eV": 0.54, "0 to 0.3 eV": 0.53, "0 to 1.5 eV": 0.57}, "shares_at_the_fermi_level_percent": {"In 5p": 34, "Co 3d": 29, "La 5d": 28, "La 4f": 3, "In 5s": 3, "the rest": 4}, "states_at_the_fermi_level_per_eV_per_atom_of_its_element": {"La 5d": 0.5, "La 4f": 0.059, "Co 3d": 0.76, "In 5s": 0.022, "In 5p": 0.26}}, "structure": {"cell": {"a": 4.648, "b": 28.15, "c": 4.63}, "sites": [["La", "2a", 0, 0, 0], ["La", "4j", 0, 0.3195, 0.5], ["Co", "4i", 0, 0.1298, 0], ["In", "2c", 0.5, 0, 0.5], ["In", "4i", 0, 0.2204, 0], ["In", "4i", 0, 0.4123, 0], ["In", "4j", 0, 0.0871, 0.5]], "relaxed_in": "r²SCAN", "starting_structure": "a calculated one from the Open Quantum Materials Database"}, "ground_state": {"method": "r²SCAN", "program": "our DFT code", "energy_above_hull_meV_per_atom": 124, "magnetic_order": "antiferromagnetic"}, "notes_on_the_results": {"notes": ["Within 1.5 eV of the Fermi level the density of states, per eV and atom and averaged over about 0.1 eV, is highest (1.22) at −0.70 eV. It stays above half of that from −2.78 to −0.23 eV, which reaches beyond those 1.5 eV. Within 1.5 eV of the Fermi level it is lowest (0.39) at +1.20 eV.", "The remaining notes are on the crystal's structure and ground state.", "In its magnetic order, a distortion shifts atoms by up to 0.02 Å, which is averaged out in the structure that is given."]}, "run_times": {"this_property": ["Our DFT code, r²SCAN single point with density of states (24 atoms, 108 k-points, 500-point k-mesh for the density of states, spin-polarised): 7.6 min on 16 vCPUs (Intel Xeon)."]}}